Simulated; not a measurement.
{"formula": "BaAuIn2Si", "space_group": "I4mm", "property": "relaxed structure and formation energy", "method": {"name": "r²SCAN", "program": "our DFT code", "known_error": "On alloys and other crystals with few anions or none in our tests, it missed measured formation enthalpies by 0.05 eV per atom and volumes by 1.5% on average. Its competing phases and elements may have used any of our builds. Put on one zero, their energies agreed within 0.13 meV per atom in nine of ten, but about one magnetic run in fifty ended in another state."}, "notes": ["A learned potential took the relaxation's first steps, and DFT finished it. No distortion of lower symmetry was looked for, except any that an order of spins or orbitals brings, so the crystal may be unstable against one.", "The values with spin–orbit coupling rest on a further run, with no atom moved. All the others leave it out. In our tests on six compounds, our DFT code and VASP differed by 0.01 eV per atom on average in the coupling's effect on the formation energy.", "The hull is built from a list of measured and predicted phases of these elements, in the same method. Most of those were relaxed by a learned potential and then loosely by DFT, which in a few left the potential's cell as it was.", "In our tests the cohesive energies of 22 transition metals missed by 0.4 eV per atom on average, and a compound carries its elements' errors in proportion.", "The states at the Fermi level are averaged over about 0.1 eV.", "The formation energy is relative to bcc Ba, fcc Au, tetragonal In and diamond Si.", "Our list of phases has no other structure of this formula, so none was compared."], "structure": {"cell": {"a": 4.675, "c": 11.548}, "sites": [["Ba", "2a", 0, 0, 0], ["Au", "2a", 0, 0, 0.3857], ["In", "4b", 0, 0.5, 0.2462], ["Si", "2a", 0, 0, 0.599]], "relaxed_in": "r²SCAN", "before_relaxation": {"source": "a guess, made by putting other elements into another crystal's structure, and relaxing or resizing it with learned potentials", "space_group": "I4mm", "cell": {"a": 4.696, "c": 11.411}, "sites": [["Ba", "2a", 0, 0, 0], ["Au", "2a", 0, 0, 0.38], ["In", "4b", 0, 0.5, 0.2458], ["Si", "2a", 0, 0, 0.5971]]}}, "values": {"formation_energy_eV_per_atom": -0.542, "energy_above_hull_meV_per_atom": 20, "cohesive_energy_eV_per_atom": 3.53, "band_gap_eV": 0.0, "states_at_fermi_level_per_eV_per_atom": 0.31, "unenhanced_sommerfeld_coefficient_mJ_per_K2_per_mol_of_atoms": 0.72, "density_g_per_cm3": 7.79, "volume_Å3_per_atom": 25.24, "magnetic_order": "none", "formation_energy_with_spin_orbit_eV_per_atom": -0.554, "band_gap_with_spin_orbit_eV": 0.0, "states_at_fermi_level_with_spin_orbit_per_eV_per_atom": 0.31, "dimensions_of_bonding": 3, "is_polar": true, "nearest_neighbours_Å": {"Au–Si": 2.46, "Au–In": 2.84, "Ba–Si": 3.5}, "neighbours": {"Ba": "4 Si at 3.50 Å, 4 Au at 3.56 Å and 8 In (4 at 3.68 and 4 at 3.75 Å)", "Au": "1 Si at 2.46 Å, 4 In at 2.84 Å and 4 Ba at 3.56 Å", "In": "2 Au at 2.84 Å, 2 Si at 2.89 Å, 4 In at 3.31 Å and 4 Ba (2 at 3.68 and 2 at 3.75 Å) [distorted cuboctahedron]", "Si": "1 Au at 2.46 Å, 4 In at 2.89 Å and 4 Ba at 3.50 Å"}, "lowest_mixture_of_other_formulas": [{"formula": "BaAuIn3", "space_group": "I4mm", "share_of_atoms": 0.548, "formation_energy_eV_per_atom": -0.616, "structure_is_by_analogy": true}, {"formula": "Ba4Au3Si20", "space_group": "Pm-3n", "share_of_atoms": 0.188, "formation_energy_eV_per_atom": -0.325, "structure_is_from": "the Materials Project"}, {"formula": "Ba4Au9In13", "space_group": "P-6m2", "share_of_atoms": 0.142, "formation_energy_eV_per_atom": -0.584, "structure_is_by_analogy": true}, {"formula": "Ba2AuSi3", "space_group": "Fddd", "share_of_atoms": 0.122, "formation_energy_eV_per_atom": -0.658, "structure_is_by_analogy": true}], "energy_above_that_mixture_meV_per_atom": 20}, "notes_on_the_results": {"notes": ["The relaxed crystal is itself among the listed phases, one built by analogy with a form of BaAuIn₂Ge.", "No moments survive from a start with parallel spins."]}, "run_times": {"relaxation_and_ground_state": ["The learned potential PET-MAD, first guess at the structure, which DFT may not use (5 atoms): 15 s on 4 vCPUs (AMD EPYC).", "Our DFT code, r²SCAN single point, 4 runs (5 atoms): from 7 s (243 k-points, light settings) to 17 s (864 k-points) on 4 vCPUs (AMD EPYC), summing to 42 s.", "Our DFT code, r²SCAN relaxation (5 atoms, 288 k-points, 6 steps): 15 s on 4 vCPUs (AMD EPYC).", "Our DFT code, r²SCAN single point with band energies (5 atoms, 400 k-points, bands at 153 k-points): 28 s on 4 vCPUs (AMD EPYC).", "Our DFT code, r²SCAN single point with density of states (5 atoms, 147 k-points, 1,176-point k-mesh for the density of states): 21 s on 4 vCPUs (AMD EPYC).", "Our DFT code, r²SCAN+SOC single point with density of states (5 atoms, 147 k-points, 1,176-point k-mesh for the density of states): 13 s on 16 vCPUs (AMD EPYC).", "Together these used 12 vCPU-minutes."]}}